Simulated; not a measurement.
{"formula": "CoPt2", "space_group": "Immm", "property": "plasma frequency and Fermi velocity", "method": {"name": "r²SCAN", "program": "The DFT code and BoltzTraP2 26.3.1", "known_error": "In our tests on 28 metals, its plasma frequencies missed the measured ones by 13% in the median and were mostly too high, most of all in the magnets Fe and FeSn, at 1.7 and 2.6 times the measured."}, "notes": ["BoltzTraP2 interpolated the bands from 711 irreducible k-points. The sums over the Fermi surface are at 300 K, without spin–orbit coupling. The plasma frequency is Drude's, unscreened. All electrons are taken to have one mean free path λ, which isn't calculated. Correlations that make electrons heavier are left out.", "These are the figures of the magnetic order that is given, and can change much with that order.", "The remaining notes are on the crystal's structure and ground state.", "r²SCAN puts the magnetic metals Cr, Fe and Co too low in energy beside many of their compounds, so one that has been made can seem unstable, most of all where that element is among its competing phases.", "r²SCAN can give a metal moments that are too large, or that the real one lacks, and can choose the wrong order."], "caution": "The crystal's structure or ground state is in some doubt; see the notes after the results.", "values": {"plasma_frequency_eV": 6.06, "rms_fermi_velocity_1e5_m_per_s": 5.47, "resistivity_times_mean_free_path_1e-16_ohm_m2": 8.54, "lowest_plasma_frequency_eV": 5.02, "highest_plasma_frequency_eV": 7.36, "resistivity_times_mean_free_path_along_best_axis_1e-16_ohm_m2": 5.65, "resistivity_times_mean_free_path_along_worst_axis_1e-16_ohm_m2": 13.4, "spin_polarisation_of_current_percent": 35}, "structure": {"cell": {"a": 2.708, "b": 3.774, "c": 8.272}, "sites": [["Co", "2a", 0, 0, 0], ["Pt", "4i", 0, 0, 0.3391]], "relaxed_in": "r²SCAN", "starting_structure": "a calculated one from the Alexandria database"}, "ground_state": {"method": "r²SCAN", "program": "dft", "energy_above_hull_meV_per_atom": 51, "magnetic_order": "ferromagnetic"}, "notes_on_the_results": {"notes": ["The plasma frequency is 7.36 eV along a, 5.56 along c and 5.02 along b, with a root mean square of 6.06.", "The resistivity times λ is 5.65 × 10⁻¹⁶ Ω m² along a, 10.1 along c and 13.4 along b, with a harmonic mean of 8.54.", "The mean plasma frequency is 4.99 eV for the majority spin and 3.45 eV for the minority spin, which add in squares. In these sums the two spins have 0.24 and 0.42 states per eV and atom, with root-mean-square velocities of 7.45 and 3.90 × 10⁵ m/s. With one relaxation time, the current's spin polarisation is 35%, in favour of the majority spin.", "The remaining notes are on the crystal's structure and ground state.", "The crystal lies 51 meV per atom above another structure of this formula, one from Alexandria in space group I4/mmm."]}, "run_times": {"this_property": ["r²SCAN single point with band energies, 3 runs (3 atoms, 4,608 k-points, spin-polarised): from 18 s (bands at 290 k-points) to 20 s (bands at 711 k-points) on 16 vCPUs (AMD EPYC), summing to 56 s.", "BoltzTraP2, band interpolation and Boltzmann transport, 2 runs (3 atoms): 26 s (11 bands, 290 irreducible k-points) and 27 s (12 bands, 711 irreducible k-points) on 4 vCPUs (Intel Xeon).", "Together these used 18 vCPU-minutes."]}}